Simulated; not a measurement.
{"material": "amorphous SiO₂/largely crystalline HfO₂ with an oxide layer of 50% Gd and 50% Yb", "family": "dipole layers between amorphous silica and largely crystalline hafnia", "design": {"dopant": "Gd", "codopant": "Yb", "share": 50}, "added_cations_1e14_per_cm2": {"Gd": 3.63, "Yb": 3.63}, "method": "Learned potentials made this structure. NEP89 quenched the two films, and PET-MAD relaxed them, and then, with every mass set to 25 u, melted the middle of the stack at 5000 K, held it at 3200 K for 4.5 ps, cooled it to 1400 K in 9 ps and then to 100 K, and relaxed it. r²SCAN in VASP at 420 eV (PAW, Γ point, dipole correction) then relaxed it for up to 12 steps, towards 0.12 eV/Å. Atoms tagged 0 stayed where the potentials put them, and those tagged 2 moved as one body. A threshold shift is the vacuum step of a blank, which is the same stack with a layer of HfO₂, less this stack's. The learned potential is poor for open 4f shells, so it melted Y in place of Gd, and only the DFT relaxation tells the two apart. There Gd is trivalent, with its 4f electrons held in the core, so their levels are left out of the gap. The learned potential is poor for open 4f shells, so it melted Lu in place of Yb, and only the DFT relaxation tells the two apart. There Yb is trivalent, with its 4f electrons held in the core, so their levels are left out of the gap. Our DFT code has no PAW file of Eu, Gd or Yb with 4f in the core, so VASP calculated these cells. The undoped ones are our DFT code's.", "check_against_measurements": "This method missed its check: for six elements, differences between mean shifts were 0.32 V off, where 0.25 was allowed and predicting no change gives 0.44. That supports a large change's direction, and not its size. The other quantities are unchecked. Measured with Gd alone, in other stacks: about −0.35 V from a cap of unknown dose, though +0.11 V without the gate's silicon overlayer (Caraveo-Frescas et al., Applied Physics Letters, 2012). No measured shift was compared for Yb.", "limits": "There is no silicon channel, gate metal or fixed charge, and the layer was put at the interface by hand. The potentials have no explicit long-range electrostatics. PET-MAD's energies favour large dipoles more than r²SCAN's do, so it probably exaggerates differences between layers. The slab's free faces can set its gap. The melt's height is fixed by an assumed volume for each oxide, which the added thickness mostly repeats.", "note": "This is one small glass. Its step scatters from glass to glass by 0.6 to 1.2 V, depending on the layer, so only the mean of many is a prediction. A state's shares are of its weight inside VASP's PAW spheres, and another division would give other shares.", "zero_of_the_shifts": "The blank only adds HfO₂ to HfO₂, which should shift nothing, yet its vacuum step lies 0.26 ± 0.05 V from that of the stack with no layer, for an unknown cause. So the zero of these shifts is unsure by about that much, and those from the blank were mostly more negative than the measured ones.", "threshold_shift_of_all_cells_V": {"mean": -0.424, "standard_error": 0.083, "cells": 128, "mean_from_the_stack_with_no_layer": -0.159}, "r2SCAN": {"vacuum_step_hafnia_less_silica_eV": -0.878, "slab_gap_eV": 4.508, "highest_filled_state_shares": {"Si": 0.0, "O": 0.87, "Hf": 0.02, "Gd": 0.08, "Yb": 0.03}, "lowest_empty_state_shares": {"Si": 0.0, "O": 0.15, "Hf": 0.83, "Gd": 0.01, "Yb": 0.02}, "threshold_shift_V": -0.748, "largest_force_left_eV_per_angstrom": 0.358, "dopants": {"Gd": {"effective_coordination_number": 5.59, "oxygen_bond_angstrom": 2.289, "share_of_its_oxygens_on_Si": 0.38, "share_of_its_oxygens_on_Hf": 0.62}, "Yb": {"effective_coordination_number": 4.33, "oxygen_bond_angstrom": 2.135, "share_of_its_oxygens_on_Si": 0.47, "share_of_its_oxygens_on_Hf": 0.41}}, "Si_O_Si_bridges": 40, "oxygens_on_one_Si": 16, "O_O_bonds": 0}, "structure_from_the_learned_potentials": {"cell_angstrom": [10.5, 10.5, 29.0], "elements": "Si Si O O Si O O Si O Si Si Si O O O O Si Si O O O O Si O O O O O Si O Si O O O O O Si O Si O Si O O O O O O O O O Si O Si Si Si Si O Si O O O O O Si Si O O O O O O Si O O O O O O Hf O O O O O Hf O O Hf O Hf O O Hf O O O Hf Hf O Hf Hf O O Hf O O O O Hf Hf O Hf Hf Hf O O O O Hf O O O O O O O Hf O Hf Hf O O Hf O O O O Hf Hf Hf O Hf O O Gd O O Gd O Yb Yb O O O Yb O O Yb O Gd O O Gd O", "tags": "10011110111001011101001010100101101010011100011111101000111000010011101011221221211222222111112112122221121222212121111222111111212221212121112211111111111111111111", "positions_angstrom": [[7.272, 2.446, 11.41], [10.06, 7.42, 6.191], [2.42, 7.739, 7.329], [1.196, 6.023, 10.186], [5.505, 6.556, 13.2], [0.604, 3.553, 9.269], [6.604, 5.309, 10.196], [6.4, 3.985, 6.737], [5.343, 9.792, 10.317], [4.449, 0.77, 13.665], [1.034, 7.822, 19.315], [7.18, 6.887, 5.885], [9.618, 8.591, 7.243], [6.761, 5.711, 13.759], [2.889, 2.609, 8.254], [1.201, 9.474, 10.223], [2.194, 1.465, 12.052], [7.882, 4.582, 9.443], [6.654, 5.325, 5.795], [5.697, 7.712, 12.042], [2.307, 5.9, 5.534], [6.117, 7.909, 5.154], [5.377, 4.567, 10.916], [0.992, 3.598, 6.728], [4.083, 4.519, 9.896], [8.722, 7.001, 5.325], [9.225, 5.428, 9.491], [6.251, 1.048, 8.301], [8.091, 9.01, 7.608], [4.688, 5.44, 12.124], [3.432, 8.661, 8.18], [2.062, 1.335, 10.43], [1.572, 6.565, 14.809], [0.709, 1.144, 8.175], [5.748, 3.098, 11.403], [4.889, 4.062, 7.307], [0.578, 7.714, 14.295], [2.571, 5.163, 8.008], [4.986, 8.916, 5.779], [0.755, 9.183, 15.011], [1.669, 0.248, 9.235], [5.217, 10.026, 12.98], [0.806, 8.001, 5.287], [0.138, 6.085, 6.952], [6.625, 2.439, 6.156], [3.264, 0.413, 14.696], [7.762, 2.755, 12.896], [0.523, 6.459, 18.541], [1.535, 0.018, 12.604], [8.103, 3.187, 10.237], [0.112, 4.846, 10.184], [2.778, 10.134, 8.172], [1.645, 9.131, 11.782], [1.266, 2.675, 8.062], [3.678, 4.028, 8.374], [6.469, 0.862, 6.676], [10.311, 4.404, 11.672], [4.897, 9.086, 11.721], [7.194, 0.923, 10.879], [7.447, 4.266, 7.937], [7.717, 10.283, 6.62], [4.834, 8.659, 7.385], [3.55, 8.438, 5.092], [6.61, 0.083, 9.622], [1.484, 5.181, 6.782], [7.299, 7.582, 7.37], [3.775, 1.523, 12.362], [7.735, 9.52, 9.109], [0.888, 7.981, 12.611], [5.354, 0.035, 5.752], [3.706, 7.81, 9.496], [2.321, 7.546, 5.715], [0.808, 9.298, 18.692], [9.476, 4.163, 15.282], [3.691, 4.385, 23.856], [6.136, 7.879, 23.904], [7.979, 0.873, 20.206], [6.456, 6.127, 22.092], [7.572, 0.879, 22.372], [8.256, 5.789, 18.052], [3.735, 6.124, 21.896], [10.301, 7.87, 20.396], [2.471, 7.723, 20.059], [8.989, 9.627, 21.895], [7.573, 4.378, 22.378], [8.943, 7.879, 23.853], [3.69, 0.88, 23.847], [2.324, 7.876, 22.374], [6.131, 0.874, 23.897], [1.461, 4.472, 18.679], [7.419, 7.904, 16.504], [3.21, 0.1, 17.888], [9.506, 9.781, 19.894], [1.783, 1.915, 16.228], [8.937, 0.881, 23.848], [5.699, 9.703, 18.163], [1.121, 0.652, 14.858], [10.237, 6.127, 23.481], [7.748, 7.661, 20.158], [2.324, 4.378, 22.378], [4.989, 9.625, 23.476], [6.454, 2.629, 22.09], [1.209, 9.628, 22.094], [6.676, 4.341, 18.337], [9.797, 1.346, 14.521], [6.135, 4.374, 23.908], [2.641, 0.9, 20.239], [8.983, 2.632, 21.896], [4.986, 6.126, 23.484], [2.321, 0.879, 22.376], [3.734, 2.635, 21.897], [9.187, 6.103, 19.811], [7.576, 7.877, 22.377], [4.109, 2.566, 19.814], [1.205, 6.126, 22.087], [0.0, 1.02, 19.808], [2.965, 5.717, 17.914], [4.956, 7.95, 19.76], [9.356, 2.738, 19.839], [8.941, 4.385, 23.854], [3.737, 9.625, 21.891], [1.204, 2.628, 22.086], [5.261, 0.888, 20.029], [5.158, 4.337, 19.827], [2.626, 4.48, 20.276], [0.178, 2.937, 18.125], [1.415, 1.005, 18.208], [4.51, 6.946, 14.361], [10.236, 9.626, 23.483], [4.106, 6.11, 19.612], [0.886, 7.875, 23.904], [0.88, 0.879, 23.905], [4.986, 2.627, 23.482], [2.758, 2.802, 18.332], [0.884, 4.375, 23.904], [7.853, 4.409, 20.221], [3.693, 7.878, 23.846], [4.074, 9.85, 19.593], [10.235, 2.628, 23.48], [6.689, 7.935, 18.403], [8.069, 2.696, 18.314], [6.862, 0.856, 18.414], [6.46, 9.626, 22.084], [8.983, 6.129, 21.895], [8.228, 5.98, 15.692], [8.331, 9.523, 18.343], [4.137, 4.0, 15.336], [9.9, 3.293, 13.374], [5.481, 2.449, 18.051], [3.008, 6.482, 10.792], [9.254, 2.349, 16.449], [1.42, 2.378, 13.1], [7.645, 0.826, 16.534], [10.448, 0.444, 16.862], [6.089, 3.67, 14.452], [10.439, 4.467, 20.096], [5.636, 6.151, 18.127], [3.327, 5.89, 15.719], [5.442, 1.659, 14.552], [8.864, 9.538, 16.096], [3.25, 8.665, 11.795], [9.516, 7.453, 14.642], [3.927, 1.976, 16.362], [6.9, 4.179, 16.283]]}, "structure_after_r2SCAN": {"cell_angstrom": [10.5, 10.5, 29.0], "elements": "Si Si O O Si O O Si O Si Si Si O O O O Si Si O O O O Si O O O O O Si O Si O O O O O Si O Si O Si O O O O O O O O O Si O Si Si Si Si O Si O O O O O Si Si O O O O O O Si O O O O O O Hf O O O O O Hf O O Hf O Hf O O Hf O O O Hf Hf O Hf Hf O O Hf O O O O Hf Hf O Hf Hf Hf O O O O Hf O O O O O O O Hf O Hf Hf O O Hf O O O O Hf Hf Hf O Hf O O Gd O O Gd O Yb Yb O O O Yb O O Yb O Gd O O Gd O", "tags": "10011110111001011101001010100101101010011100011111101000111000010011101011221221211222222111112112122221121222212121111222111111212221212121112211111111111111111111", "positions_angstrom": [[7.331, 2.49, 11.385], [10.06, 7.42, 6.191], [2.42, 7.739, 7.329], [1.229, 6.124, 10.004], [5.601, 6.605, 13.068], [0.601, 3.586, 9.254], [6.607, 5.35, 10.155], [6.4, 3.985, 6.737], [5.369, 9.838, 10.265], [4.595, 0.732, 13.539], [1.246, 7.943, 19.104], [7.18, 6.887, 5.885], [9.618, 8.591, 7.243], [6.855, 5.736, 13.582], [2.889, 2.609, 8.254], [1.208, 9.503, 10.195], [2.321, 1.49, 11.957], [7.898, 4.636, 9.42], [6.654, 5.325, 5.795], [5.789, 7.719, 11.876], [2.307, 5.9, 5.534], [6.117, 7.909, 5.154], [5.384, 4.609, 10.881], [0.992, 3.598, 6.728], [4.084, 4.495, 9.893], [8.722, 7.001, 5.325], [9.231, 5.495, 9.424], [6.251, 1.048, 8.301], [8.091, 9.01, 7.608], [4.698, 5.503, 12.071], [3.432, 8.661, 8.18], [2.1, 1.353, 10.356], [1.716, 6.55, 14.649], [0.709, 1.144, 8.175], [5.821, 3.178, 11.445], [4.889, 4.062, 7.307], [0.733, 7.723, 14.166], [2.571, 5.163, 8.008], [4.986, 8.916, 5.779], [0.952, 9.174, 14.895], [1.676, 0.257, 9.206], [5.421, 9.967, 12.962], [0.806, 8.001, 5.287], [0.138, 6.085, 6.952], [6.625, 2.439, 6.156], [3.396, 0.41, 14.564], [7.893, 2.771, 12.849], [0.745, 6.581, 18.323], [1.552, 0.101, 12.547], [8.157, 3.252, 10.226], [0.145, 4.953, 10.089], [2.778, 10.134, 8.172], [1.723, 9.214, 11.73], [1.266, 2.675, 8.062], [3.678, 4.028, 8.374], [6.469, 0.862, 6.676], [10.4, 4.62, 11.613], [4.986, 9.109, 11.664], [7.233, 0.975, 10.845], [7.447, 4.266, 7.937], [7.717, 10.283, 6.62], [4.834, 8.659, 7.385], [3.55, 8.438, 5.092], [6.646, 0.109, 9.608], [1.484, 5.181, 6.782], [7.299, 7.582, 7.37], [3.914, 1.346, 12.171], [7.767, 9.539, 9.107], [1.052, 7.969, 12.492], [5.354, 0.035, 5.752], [3.688, 7.822, 9.51], [2.321, 7.546, 5.715], [1.027, 9.432, 18.511], [9.649, 4.216, 15.122], [3.927, 4.513, 23.618], [6.372, 8.007, 23.665], [8.201, 0.986, 19.989], [6.692, 6.255, 21.853], [7.809, 1.007, 22.133], [8.467, 5.916, 17.85], [3.971, 6.252, 21.657], [10.507, 7.989, 20.174], [2.685, 7.824, 19.839], [9.226, 9.755, 21.656], [7.809, 4.506, 22.139], [9.18, 8.007, 23.614], [3.926, 1.008, 23.608], [2.56, 8.004, 22.135], [6.367, 1.002, 23.658], [1.674, 4.582, 18.487], [7.542, 8.025, 16.302], [3.404, 0.205, 17.689], [9.707, 9.895, 19.666], [1.944, 2.029, 16.055], [9.174, 1.009, 23.61], [5.9, 9.848, 17.965], [1.294, 0.648, 14.8], [10.474, 6.255, 23.242], [7.976, 7.797, 19.929], [2.56, 4.506, 22.139], [5.225, 9.753, 23.237], [6.691, 2.757, 21.851], [1.446, 9.756, 21.855], [6.889, 4.461, 18.169], [9.994, 1.336, 14.36], [6.371, 4.502, 23.669], [2.868, 1.026, 20.015], [9.219, 2.76, 21.657], [5.223, 6.254, 23.245], [2.557, 1.007, 22.137], [3.97, 2.763, 21.658], [9.41, 6.233, 19.59], [7.812, 8.005, 22.138], [4.337, 2.694, 19.605], [1.441, 6.254, 21.848], [0.201, 1.136, 19.602], [3.181, 5.81, 17.719], [5.159, 8.08, 19.529], [9.585, 2.862, 19.628], [9.178, 4.513, 23.615], [3.973, 9.753, 21.652], [1.44, 2.756, 21.848], [5.48, 1.018, 19.826], [5.373, 4.461, 19.629], [2.851, 4.615, 20.056], [0.389, 3.046, 17.938], [1.627, 1.12, 18.05], [4.66, 7.109, 14.233], [10.473, 9.754, 23.244], [4.326, 6.23, 19.406], [1.122, 8.003, 23.665], [1.116, 1.007, 23.666], [5.222, 2.755, 23.244], [2.955, 2.922, 18.151], [1.121, 4.503, 23.665], [8.089, 4.539, 20.005], [3.93, 8.006, 23.607], [4.302, 9.982, 19.377], [10.471, 2.756, 23.242], [6.878, 8.075, 18.204], [8.276, 2.808, 18.133], [7.063, 0.99, 18.228], [6.696, 9.754, 21.845], [9.22, 6.257, 21.656], [8.355, 6.071, 15.51], [8.513, 9.646, 18.127], [4.322, 4.093, 15.134], [10.085, 3.33, 13.229], [5.684, 2.58, 17.885], [2.942, 6.554, 10.856], [9.476, 2.435, 16.295], [1.674, 2.535, 12.945], [7.824, 0.976, 16.342], [10.671, 0.512, 16.691], [6.29, 3.7, 14.314], [10.661, 4.599, 19.877], [5.855, 6.267, 17.949], [3.523, 5.95, 15.544], [5.546, 1.727, 14.347], [9.01, 9.656, 15.859], [3.336, 8.806, 11.769], [9.663, 7.516, 14.45], [4.112, 2.058, 16.198], [7.069, 4.266, 16.141]]}, "run_times": ["melt and quench of 2 cells with the learned potential PET-MAD, 64 runs (164 atoms): 2,868 to 4,470 s each on 4 vCPUs (AMD EPYC, Intel Xeon).", "r²SCAN relaxation in VASP, 128 runs (164 atoms): 917 to 5,126 s each on 16 vCPUs (AMD EPYC, Intel Xeon).", "HSE06 single point in VASP, 4 runs (164 atoms): 1,371 to 2,022 s each on 16 vCPUs (AMD EPYC, Intel Xeon)."]}